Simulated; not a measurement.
{"formula": "Cu5ZnP", "space_group": "P4/mmm", "property": "orbital make-up of the electronic states", "method": {"name": "r²SCAN, with Löwdin's projections of the states", "program": "our DFT code", "known_error": "In our tests on 61 crystals, our DFT code and VASP agreed within 0.05 eV on a centre and 1 point on a share nine times in ten, but another choice of orbitals often changes a share by 10 to 60% of itself, and typically moves a centre by 0.1 eV, or by 0.3 for an early metal's d and 0.7 for a metal's p."}, "notes": ["Our DFT code projects the states on free atoms' orbitals, made orthogonal by Löwdin's method, and our own script averages over energy, so counts and shares are approximate.", "A shell's centre is the mean energy of the middle 80% of its filled states, over all its element's atoms, and its marks are the means around their 10% and 90% points. Its count includes its share of the bonds, so a formally empty shell has one too.", "In our tests against measurement (in arXiv:1505.05245 and arXiv:2007.11150), r²SCAN put the d states of Zn and Cd 1.6 to 3.2 eV too high.", "Energies are from the Fermi level, and states are counted down to −12 eV, or −17 for Zn 3d and P 3p. A shell may have gaps between its marks, so its centre is a mean and needn't be a level. Weight in a distant band can pull a mark far out, and the centre too.", "Densities of states are of both spins, and are converged to about 5%, except beside narrow peaks and in dips. Those at the Fermi level are averaged over about 0.1 eV, so beside a steep edge they take in its tail."], "caution": "Some of these results are doubtful; see the notes after them.", "structure": {"cell": {"a": 3.783, "c": 6.147}, "sites": [["Cu", "1a", 0, 0, 0], ["Cu", "4i", 0, 0.5, 0.281], ["Zn", "1c", 0.5, 0.5, 0], ["P", "1b", 0, 0, 0.5]], "relaxed_in": "r²SCAN", "starting_structure": "a calculated one from the Alexandria database"}, "values": {"filled_shells": {"Cu 3d": {"electrons_per_atom": 9.7, "centre_eV": -3.37, "lower_mark_eV": -4.8, "upper_mark_eV": -2.3}, "Zn 3d": {"electrons_per_atom": 10.0, "centre_eV": -7.61, "lower_mark_eV": -7.8, "upper_mark_eV": -7.0}, "P 3p": {"electrons_per_atom": 4.3, "centre_eV": -4.9, "lower_mark_eV": -7.4, "upper_mark_eV": -0.9}}, "states_at_the_fermi_level_per_eV_per_atom": 0.33, "mean_states_per_eV_per_atom_in_ranges_from_the_fermi_level": {"−1.5 to 0 eV": 0.37, "−0.3 to 0 eV": 0.38, "0 to 0.3 eV": 0.31, "0 to 1.5 eV": 0.23}, "shares_at_the_fermi_level_percent": {"Cu 3d": 29, "P 3p": 22, "the rest": 49}, "states_at_the_fermi_level_per_eV_per_atom_of_its_element": {"Cu 3d": 0.14, "Zn 3d": 0.004, "P 3p": 0.51}}, "ground_state": {"method": "r²SCAN", "program": "our DFT code", "energy_above_hull_meV_per_atom": 41, "magnetic_order": "none"}, "notes_on_the_results": {"notes": ["Within 1.5 eV of the Fermi level the density of states, per eV and atom and averaged over about 0.1 eV, is highest (0.40) at −1.35 eV. Within 1.5 eV of the Fermi level it is lowest (0.17) at the upper end of that range.", "The rest of the states lies in shells that aren't named, such as most elements' outer s, or in no orbital, as between the atoms. At the Fermi level it is so large that the named shells are a poor description. Most metals' empty p shells aren't projected on, so their neighbours' counts and shares take in part of that weight."]}, "run_times": {"this_property": ["Our DFT code, r²SCAN single point with density of states (7 atoms, 486 k-points, 3,179-point k-mesh for the density of states): 26 s on 4 vCPUs (AMD EPYC)."]}}